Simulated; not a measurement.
{"formula": "Sr3Ti2O7", "space_group": "I4/mmm", "property": "relaxed structure and ground state", "method": {"name": "PBE", "program": "VASP 6.6.1", "in_general": "The crystal is relaxed with density functional theory in VASP, a plane-wave PAW code, using PBE, a GGA functional, with spin. DFT starts from a learned potential's guess (PET-MAD or PET-OMat) where that lies near the starting structure, and from the starting structure too where the guess goes far. A few collinear magnetic orders are tried wherever a moment survives, and the relaxation keeps the starting symmetry unless such an order lowers it. All this is at 0 K, for perfectly ordered crystals, without zero-point energy, spin–orbit coupling, a Hubbard U or long-range dispersion forces. VASP gives the energies, forces and stresses, and our own optimiser moves the atoms and the cell, with the stress corrected for the finite cutoff."}, "structure": {"cell": {"a": 3.932, "c": 20.469}, "sites": [["Sr", "2a", 0, 0, 0], ["Sr", "4e", 0, 0, 0.1842], ["Ti", "4e", 0, 0, 0.4022], ["O", "2b", 0, 0, 0.5], ["O", "4e", 0, 0, 0.3063], ["O", "8g", 0, 0.5, 0.0963]], "relaxed_in": "PBE", "starting_structure": "a measured one from the Crystallography Open Database", "before_relaxation": {"space_group": "I4/mmm", "cell": {"a": 3.899, "c": 20.4}, "sites": [["Sr", "2a", 0, 0, 0], ["Sr", "4e", 0, 0, 0.185], ["Ti", "4e", 0, 0, 0.405], ["O", "2b", 0, 0, 0.5], ["O", "4e", 0, 0, 0.31], ["O", "8g", 0, 0.5, 0.095]]}}, "values": {"volume_Å3_per_atom": 13.19, "density_g_per_cm3": 4.94, "formation_energy_eV_per_atom": -3.092, "band_gap_eV": 1.91, "least_direct_gap_eV": 2.19, "magnetic_order": "none"}, "measured": ["Measured at an unlisted temperature: a = 3.899 Å and c = 20.400 Å (Roczniki Chemii 33, 239, 1959; COD 1530317). The relaxed volume is 2.0% larger. In the measured cell, the relaxed fractional coordinates put every atom within 0.08 Å of its measured place."], "notes_on_the_results": {"notes": ["Relaxed Sr₃Ti₂O₇: space group I4/mmm, 12 atoms in the primitive cell, 13.19 Å³ per atom, 4.94 g/cm³", "Neighbours: Sr1 has 12 O at 2.78 Å [SrO₁₂ cuboctahedron]. Sr2 has 9 O (1 at 2.50, 4 at 2.67 and 4 at 2.79 Å). Ti has 6 O (1 at 1.96, 4 at 1.97 and 1 at 2.00 Å) [TiO₆ octahedron]. O1 has 2 Ti at 2.00 Å (180° apart) and 4 Sr at 2.78 Å. O2 has 1 Ti at 1.96 Å and 5 Sr (1 at 2.50 and 4 at 2.79 Å). O3 has 2 Ti at 1.97 Å (178° apart) and 4 Sr (2 at 2.67 and 2 at 2.78 Å). The shortest Sr–Ti distance is 3.30 Å, Sr–Sr 3.77 Å and Ti–Ti 3.93 Å.", "Formation energy: −3.092 eV per atom, from fcc Sr (space group Fm-3m), hcp Ti (space group P6_3/mmc) and O₂ molecules.", "Magnetism: no moments survive from a start with parallel spins.", "Band gap (PBE): 1.91 eV, indirect, from the zone-boundary point k = (0.5, 0.5, 0) to Γ. The least direct gap is 2.19 eV, at Γ. Here k is in the reciprocal axes of the conventional cell."]}, "run_times": {"this_calculation": ["VASP, PBE single point, 2 runs (12 atoms): 35 s (49 k-points, spin-polarised, light settings) and 40 s (128 k-points) on 16 vCPUs.", "The learned potential PET-OMat, finite-difference Hessian to precondition DFT's relaxation (12 atoms): 11 s on 4 vCPUs (AMD EPYC).", "VASP, PBE relaxation (12 atoms, 49 k-points, 2 steps): 35 s on 16 vCPUs (Intel Xeon).", "VASP, PBE single point with band energies (12 atoms, 64 k-points, bands at 76 k-points): 63 s on 16 vCPUs (Intel Xeon).", "Together these used 47 vCPU-minutes."]}}